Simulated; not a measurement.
{"formula": "HfFeAs", "space_group": "Pnma", "property": "electric field gradients and quadrupole couplings", "method": {"name": "r²SCAN", "program": "dft", "known_error": "In our tests on 74 crystals, none a known magnet or with a U, 83 quadrupole couplings lay typically 10% from the measured ones, but small ones can be far off, and in four salts with nearly degenerate d orbitals Fe's Mössbauer splittings were mostly 1.6 to 3 times too large."}, "notes": ["The gradients are for atoms at rest. Vzz is the tensor's principal value of largest size. A coupling is the size of eQVzz/h, for the isotope's tabulated quadrupole moment Q (Stone, IAEA, INDC(NDS)-0833, 2021).", "Spin–orbit coupling is left out, which can move the gradients at and beside Hf. In our tests it moved some heavy elements' by next to nothing, and Bi's in Bi₂Se₃ by over half.", "The gradients are those of the magnetic state, whose order, uneven filling of the orbitals or slight distortion can give a site a gradient or an asymmetry that the structure's symmetry forbids. Where it makes a site's atoms differ, the largest is given. An NQR line leaves out the hyperfine field of that order, which would split it.", "The remaining notes are on the crystal's structure and ground state.", "r²SCAN puts the magnetic metals Cr, Fe and Co too low in energy beside many of their compounds, so one that has been made can seem unstable, most of all where that element is among its competing phases.", "r²SCAN can give a metal moments that are too large, or that the real one lacks, and can choose the wrong order."], "caution": "Some of these results are doubtful; see the notes after them.", "structure": {"cell": {"a": 6.539, "b": 3.659, "c": 7.776}, "sites": [["Hf", "4c", 0.0383, 0.25, 0.17], ["Fe", "4c", 0.1308, 0.25, 0.5622], ["As", "4c", 0.2618, 0.25, 0.8695]], "relaxed_in": "r²SCAN", "starting_structure": "a calculated one from the Materials Project"}, "values": {"sites": {"Hf": {"Vzz_1e21_V_per_m2": -5.85, "asymmetry": 0.36, "isotope": "177Hf", "quadrupole_coupling_size_MHz": 476, "highest_NQR_line_MHz": 101}, "Fe": {"Vzz_1e21_V_per_m2": -1.25, "asymmetry": 0.8}, "As": {"Vzz_1e21_V_per_m2": 5.75, "asymmetry": 0.13, "Vzz_axis": "towards a neighbouring Fe", "isotope": "75As", "quadrupole_coupling_size_MHz": 43.2, "highest_NQR_line_MHz": 21.7}}}, "ground_state": {"method": "r²SCAN", "program": "dft", "energy_above_hull_meV_per_atom": 103, "magnetic_order": "antiferromagnetic"}, "notes_on_the_results": {"notes": ["Among the atoms of As, Vzz lies along 2 different directions.", "By Löwdin's projections, As's p orbital along the axis of Vzz holds 1.28 electrons, and the two across it 1.31 each on average. These counts move charge from anions to cations, so they compare only between sites with like neighbours, and to about 0.03 electron. In our tests an imbalance of under 0.2 electron followed the gradient poorly.", "At Hf and Fe, a coarser mesh of k-points may change the gradient by up to a quarter, or by 0.04 × 10²¹ V/m² where it is small.", "Where the asymmetry is near 1, Vzz's sign and axis say little.", "The remaining notes are on the crystal's structure and ground state.", "Another structure of this formula, one built by analogy with a form of HfRuAs, in space group P-62m, lies 21 meV per atom below the crystal."]}, "run_times": {"this_property": ["r²SCAN single point with electric field gradients, 2 runs (12 atoms, spin-polarised): 61 s (480 k-points) and 2.0 min (1,008 k-points) on 16 vCPUs (AMD EPYC).", "r²SCAN single point (12 atoms, 480 k-points, spin-polarised): 76 s on 16 vCPUs (AMD EPYC).", "Together these used 69 vCPU-minutes."]}}